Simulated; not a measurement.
{"formula": "Cs2AgAu", "space_group": "Amm2", "property": "plasma frequency and Fermi velocity", "method": {"name": "r²SCAN", "program": "The DFT code and BoltzTraP2 26.3.1", "known_error": "In our tests on 28 metals, its plasma frequencies missed the measured ones by 13% in the median and were mostly too high, most of all in the magnets Fe and FeSn, at 1.7 and 2.6 times the measured."}, "notes": ["BoltzTraP2 interpolated the bands from 3627 irreducible k-points. The sums over the Fermi surface are at 300 K, without spin–orbit coupling. The plasma frequency is Drude's, unscreened. All electrons are taken to have one mean free path λ, which isn't calculated. Correlations that make electrons heavier are left out."], "caution": "Some of these results are doubtful; see the notes after them.", "structure": {"cell": {"a": 5.026, "b": 5.206, "c": 12.849}, "sites": [["Cs", "2a", 0, 0, 0], ["Cs", "2b", 0.5, 0, 0.2857], ["Ag", "2a", 0, 0, 0.6926], ["Au", "2b", 0.5, 0, 0.5886]], "relaxed_in": "r²SCAN", "starting_structure": "a calculated one from the Alexandria database"}, "values": {"plasma_frequency_eV": 0.6, "rms_fermi_velocity_1e5_m_per_s": 3.72, "resistivity_times_mean_free_path_1e-16_ohm_m2": 537, "lowest_plasma_frequency_eV": 0.46, "highest_plasma_frequency_eV": 0.7, "resistivity_times_mean_free_path_along_best_axis_1e-16_ohm_m2": 449, "resistivity_times_mean_free_path_along_worst_axis_1e-16_ohm_m2": 776}, "ground_state": {"method": "r²SCAN", "program": "dft", "energy_above_hull_meV_per_atom": 24, "magnetic_order": "none"}, "notes_on_the_results": {"notes": ["The plasma frequency is 0.70 eV along a, 0.60 along c and 0.46 along b, with a root mean square of 0.60. On their own k-mesh, these sums have 0.041 states per eV and atom at the Fermi level.", "The resistivity times λ is 449 × 10⁻¹⁶ Ω m² along a, 483 along c and 776 along b, with a harmonic mean of 537.", "In this method it has few carriers, whose number rests on a slight overlap of the bands, so these figures are only rough.", "The remaining notes are on the crystal's structure and ground state.", "Learned potentials relaxed some other structures of this formula and put them higher, and DFT didn't calculate them, so one may still be lower.", "The ground state's bands, in r²SCAN, touch or overlap only slightly, and that functional can close a real gap."]}, "run_times": {"this_property": ["r²SCAN single point with band energies, 6 runs (4 atoms, 144 k-points): from 20 s to 50 s (both of those: bands at 320 k-points) on 4 vCPUs, summing to 3.2 min.", "r²SCAN single point with band energies, 4 runs (4 atoms, 144 k-points): from 7 s (bands at 552 k-points) to 46 s (bands at 1,814 k-points) on 16 vCPUs, summing to 1.9 min.", "BoltzTraP2, band interpolation and Boltzmann transport, 4 runs (4 atoms, 2 bands): from 3 s (92 irreducible k-points) to 14 s (1,428 irreducible k-points) on 4 vCPUs (AMD EPYC), summing to 24 s.", "BoltzTraP2, band interpolation and Boltzmann transport (4 atoms, 2 bands, 3,627 irreducible k-points): 38 s on 32 vCPUs (Intel Xeon).", "Together these used 66 vCPU-minutes."]}}